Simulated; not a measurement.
{"formula": "ScTiO3", "space_group": "R-3", "property": "altermagnetism and spin splitting", "method": {"name": "r²SCAN+U (U = 1.4 eV on Ti)", "program": "dft", "known_error": "Its classing of a given order agreed with a second analysis for all 137 antiferromagnets in our tests, so it is as sure as the calculated order and structure."}, "notes": ["The remaining notes are on the crystal's structure and ground state.", "r²SCAN+U can choose the wrong magnetic order, or give one to a crystal that really has none.", "A U can give moments to a compound with one d electron that really has none, as it does the metal SrVO₃, and VO₂, whose ions really pair."], "values": {"is_altermagnet": false, "largest_spin_moment_within_a_sphere_μB": 0.67}, "structure": {"cell": {"a": 5.281, "c": 13.923}, "sites": [["Sc", "6c", 0, 0, 0.1443], ["Ti", "6c", 0, 0, 0.3501], ["O", "18f", 0.005, 0.3061, 0.2522]], "relaxed_in": "r²SCAN+U (U = 1.4 eV on Ti)", "starting_structure": "a calculated one from the Alexandria database"}, "ground_state": {"method": "r²SCAN+U", "program": "dft", "energy_above_hull_meV_per_atom": 33, "magnetic_order": "antiferromagnetic"}, "notes_on_the_results": {"notes": ["In the calculated order, spins are parallel out to 3.08 Å, and opposed in all of the Ti–Ti pairs at 4.17 Å and in none at 5.28 Å. The real crystal's pattern can be another.", "It isn't an altermagnet, since a translation takes one spin's atoms to the other's, which makes the two spins' bands the same at every k-point. None of the orders that were searched is one."]}}